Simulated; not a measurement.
{"formula": "LuMn4P2", "space_group": "P4_2/mnm", "property": "a calculation that gave no result", "of": {"calculation": "a search for hops in a learned potential", "settings": {"ion": "P", "by": "vacancy"}}, "method": {"name": "a search for hops in a learned potential, for the crystal as relaxed in r²SCAN", "program": "UPET 0.3.1, and the DFT code"}, "notes": ["The remaining notes are on the crystal's structure and ground state.", "r²SCAN can give a metal moments that are too large, or that the real one lacks, and can choose the wrong order."], "structure": {"cell": {"a": 7.238, "c": 3.742}, "sites": [["Lu", "2a", 0, 0, 0], ["Mn", "8i", 0.1579, 0.5881, 0], ["P", "4f", 0.2912, 0.2912, 0]], "relaxed_in": "r²SCAN", "starting_structure": "a calculated one, made by putting other elements into a structure from the Materials Project or the Crystallography Open Database and relaxing it with the learned potential PET-OMat"}, "ground_state": {"method": "r²SCAN", "program": "dft", "energy_above_hull_meV_per_atom": 39, "magnetic_order": "antiferromagnetic"}, "notes_on_the_results": {"notes": ["No barrier is given for P by vacancies, since the lowest path that was found between P's own sites needs a hop of 3.74 Å, while Mn's lie 2.36 Å from them, so that a cycle of jumps through those, which isn't tried, may be lower. So DFT had no sound path to calculate. The search ran in the learned potential PET-OMat, in a supercell of 56 atoms that repeats every 10.2 Å, with the crystal's lattice held. The vacancy and its saddles were then relaxed again in a cell of 280 atoms (15.0 Å), whose energies are given. Energies are counted from the vacancy's lowest form. The lowest hops are one of 3.74 Å along c, with its saddle at 3.29 eV; one of 4.12 Å, at 4.12 eV; one of 4.27 Å along ⟨110⟩, at 4.18 eV; one of 5.19 Å in the ab plane, at 4.60 eV. Of 6 candidate hops, 4 were followed to a saddle. The search dropped 2 of the 6 beforehand, for lying over about 5 eV halfway or for sliding to another resting place. As the potential relaxes them, without DFT, the hops that it followed to a saddle cross the crystal along c at 3.29 eV, which fails a check and may be far off. That figure doesn't count as a value. Every barrier, place, length and energy here, but the perfect crystal's, comes from structures that the learned potential relaxed and DFT didn't. Within one search, any second potential only recalculates the energies, with no atom moved, and its figures aren't given here."]}, "run_times": {"this_calculation": ["The learned potential PET-OMat, relaxations and nudged elastic bands for a vacancy's hops, then single points of the smaller cell in MACE-MPA-0 (55 atoms, at least 4 paths, minima and saddles relaxed again with 279 atoms): 2.8 min on 16 vCPUs (AMD EPYC)."]}}